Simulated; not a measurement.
{"formula": "NaInI2", "space_group": "R3m", "property": "orbital make-up of the electronic states", "method": {"name": "r²SCAN+rVV10, with Löwdin's projections of the states", "program": "our DFT code", "known_error": "In our tests on 61 crystals, our DFT code and VASP agreed within 0.05 eV on a centre and 1 point on a share nine times in ten, but another choice of orbitals often changes a share by 10 to 60% of itself, and typically moves a centre by 0.1 eV, or by 0.3 for an early metal's d and 0.7 for a metal's p."}, "notes": ["Our DFT code projects the states on free atoms' orbitals, made orthogonal by Löwdin's method, and our own script averages over energy, so counts and shares are approximate.", "A shell's centre is the mean energy of the middle 80% of its filled states, over all its element's atoms, and its marks are the means around their 10% and 90% points. Its count includes its share of the bonds, so a formally empty shell has one too.", "Energies are from the valence-band top, and states are counted down to −17 eV. A shell may have gaps between its marks, so its centre is a mean and needn't be a level. Weight in a distant band can pull a mark far out, and the centre too.", "The shares of the highest filled and the lowest empty state are means over any states that are degenerate with them. Those within 0.3 eV can differ, since a flatter band nearby can outweigh that state.", "The rest of the states lies in shells that aren't named, such as most elements' outer s, or in no orbital, as between the atoms. Most metals' empty p shells aren't projected on, so their neighbours' counts and shares take in part of that weight.", "These states are calculated without spin–orbit coupling, which would split I 5p and In 5p.", "The remaining notes are on the crystal's structure and ground state.", "The gap of a halide in r²SCAN+rVV10 is typically 25 to 35% too narrow, by our tests.", "With spin–orbit coupling a gap in r²SCAN+rVV10 is usually too narrow, so it needn't be nearer the real one than the gap without."], "caution": "The crystal's structure or ground state is in some doubt; see the notes after the results.", "values": {"filled_shells": {"In 5s": {"electrons_per_atom": 1.9, "centre_eV": -2.98, "lower_mark_eV": -4.6, "upper_mark_eV": -0.5}, "In 5p": {"electrons_per_atom": 0.9, "centre_eV": null, "lower_mark_eV": null, "upper_mark_eV": -1.8}, "I 5p": {"electrons_per_atom": 5.5, "centre_eV": -2.11, "lower_mark_eV": -3.5, "upper_mark_eV": -1.0}}, "shares_within_0.3_eV_of_the_valence_band_top_percent": {"I 5p": 64, "In 5s": 34, "the rest": 2}, "shares_within_0.3_eV_of_the_conduction_band_bottom_percent": {"In 5p": 73, "I 5p": 16, "the rest": 11}, "shares_of_the_highest_filled_state_percent": {"I 5p": 65, "In 5s": 33, "the rest": 2}, "shares_of_the_lowest_empty_state_percent": {"In 5p": 70, "I 5p": 14, "the rest": 16}}, "structure": {"cell": {"a": 4.537, "c": 24.735}, "sites": [["Na", "3a", 0, 0, 0], ["In", "3a", 0, 0, 0.1676], ["I", "3a", 0, 0, 0.4079], ["I", "3a", 0, 0, 0.5929]], "relaxed_in": "r²SCAN+rVV10", "starting_structure": "a calculated one from the Alexandria database"}, "ground_state": {"method": "r²SCAN+rVV10", "program": "our DFT code", "energy_above_hull_meV_per_atom": 57, "magnetic_order": "none"}, "notes_on_the_results": {"notes": ["Part of In 5p lies far down, among the s bands, which pull its lower mark down to −12.3 eV, and can pull its centre too, which comes out at −3.86 eV, so neither is given as a value.", "The remaining notes are on the crystal's structure and ground state.", "Another structure of this formula, one from Alexandria in space group R-3m, lies 12 meV per atom below the crystal."]}, "run_times": {"this_property": ["Our DFT code, r²SCAN+rVV10 single point with density of states (4 atoms, 7×7×7 k-mesh, 14×14×14 k-mesh for the density of states): 24 s on 16 vCPUs (Intel Xeon)."]}}